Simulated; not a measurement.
{"formula": "Cr5Ir", "space_group": "P4/mmm", "property": "Bader charges", "method": {"name": "r²SCAN, with Bader's analysis of the density", "program": "our DFT code", "known_error": "In our tests on over 100 crystals, our DFT code's and VASP's mean charges of an element differed by 0.01 e in the median, and by about 0.3 e at most, in perchlorates, where our DFT code's match a calculation with all the electrons."}, "notes": ["Sites are numbered by element in the order of the structure's list, and are given only where an element's atoms differ by 0.05 e or more.", "A Bader charge is not an oxidation state: in a salt it's usually smaller, and in an alloy it also counts how the atoms share the space.", "Our own script averages the atoms' charges, and gives any maximum of the density on a bond between two like atoms of a non-metal or metalloid to those atoms.", "Electrons between the atoms, as in an electride, count as an atom's unless the density has a maximum there.", "The values leave out spin–orbit coupling.", "The remaining notes are on the crystal's structure and ground state.", "r²SCAN puts the magnetic metals Cr, Fe and Co too low in energy beside many of their compounds, so one that has been made can seem unstable, most of all where that element is among its competing phases.", "r²SCAN can give a metal moments that are too large, or that the real one lacks, and can choose the wrong order.", "r²SCAN's large moments on Cr made several metals' volumes over 5% too large in our tests."], "values": {"mean_charges_e": {"Cr": 0.24, "Ir": -1.22}, "charges_of_unlike_sites_e": {"Cr1": 0.07, "Cr2": 0.53, "Cr3": 0.05}, "mean_basin_volumes_Å3": {"Cr": 11.9, "Ir": 19.2}}, "structure": {"cell": {"a": 2.956, "c": 9.037}, "sites": [["Cr", "1a", 0, 0, 0], ["Cr", "2g", 0, 0, 0.3209], ["Cr", "2h", 0.5, 0.5, 0.164], ["Ir", "1d", 0.5, 0.5, 0.5]], "relaxed_in": "r²SCAN", "starting_structure": "a calculated one from the Alexandria database"}, "ground_state": {"method": "r²SCAN", "program": "our DFT code", "energy_above_hull_meV_per_atom": 100, "magnetic_order": "ferrimagnetic"}, "run_times": {"this_property": ["Our DFT code, r²SCAN single point with Bader charges (6 atoms, 1,152 k-points, spin-polarised): 86 s on 4 vCPUs (Intel Xeon)."]}}